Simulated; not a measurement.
{"formula": "VAu2", "space_group": "Immm", "property": "relaxed structure and ground state", "method": {"name": "rev-vdW-DF2", "program": "VASP 6.6.1", "in_general": "The crystal is relaxed with density functional theory in VASP, a plane-wave PAW code, using rev-vdW-DF2, a nonlocal van der Waals functional, with spin. DFT starts from a learned potential's guess (PET-MAD or PET-OMat) where that lies near the starting structure, and from the starting structure too where the guess goes far. A few collinear magnetic orders are tried wherever a moment survives, and the relaxation keeps the starting symmetry unless such an order lowers it. All this is at 0 K, for perfectly ordered crystals, without zero-point energy, spin–orbit coupling or a Hubbard U. VASP gives the energies, forces and stresses, and our own optimiser moves the atoms and the cell, with the stress corrected for the finite cutoff.", "caveats": ["This functional's exchange is a GGA's, which makes a magnetic insulator's gap far too narrow, or closes it. In our test rev-vdW-DF2 gave NiCl₂ 1.0 eV, where HSE06 gave 4.2.", "It is sometimes given in Amm2, a subgroup of this structure's Cmcm."]}, "notes": ["This functional's exchange is a GGA's, which makes a magnetic insulator's gap far too narrow, or closes it. In our test rev-vdW-DF2 gave NiCl₂ 1.0 eV, where HSE06 gave 4.2."], "caution": "Some of these results are doubtful; see the notes after them.", "values": {"volume_Å3_per_atom": 16.37, "density_g_per_cm3": 15.05, "formation_energy_eV_per_atom": -0.038, "band_gap_eV": 0.0, "magnetic_order": "antiferromagnetic", "net_spin_moment_μB_per_formula_unit": 0.0, "largest_atomic_spin_moment_μB": 1.85}, "structure": {"cell": {"a": 3.082, "b": 3.758, "c": 8.479}, "sites": [["V", "2a", 0, 0, 0], ["Au", "4i", 0, 0, 0.3364]], "relaxed_in": "rev-vdW-DF2", "starting_structure": "a measured one from the Crystallography Open Database", "before_relaxation": {"space_group": "Cmcm", "cell": {"a": 8.482, "b": 4.81, "c": 4.684}, "sites": [["V", "4c", 0, 0.22, 0.25], ["Au", "8g", 0.17, 0.72, 0.25]]}}, "measured": ["The calculation began from the structure of COD 1510476 (Zeitschrift für Metallkunde 53, 433, 1962)."], "notes_on_the_results": {"notes": ["Relaxed VAu₂: space group Immm, 3 atoms in the primitive cell, 16.37 Å³ per atom, 15.05 g/cm³", "The crystal began in space group Cmcm with 6 atoms in the primitive cell, and ended within 0.03 Å of this higher symmetry.", "Neighbours: V has 10 Au (8 at 2.80 and 2 at 2.85 Å) and 2 V at 3.08 Å [cuboctahedron]. Au has 7 Au (1 at 2.77, 4 at 2.84 and 2 at 3.08 Å) and 5 V (4 at 2.80 and 1 at 2.85 Å) [cuboctahedron].", "DFT ends in this structure both from the starting structure and from a learned potential's guess.", "Formation energy: −0.038 eV per atom, from bcc V (space group Im-3m) and fcc Au (space group Fm-3m).", "Magnetism: antiferromagnetic, with no net moment. Spins are opposed in all of the V–V pairs at 3.08 Å and in none at 3.76 Å. The spins form alternating (1 0 −1) layers, 2.9 Å apart. The moments within atomic spheres, whose radii are about 0.4 of each atom's shortest bond and so grow with it, are V ±1.85 μB.", "This is the lowest state found from 11 collinear starts. On the structure relaxed from parallel spins, rougher runs with fewer k-points give the states these energies in meV per V, by the share of V–V pairs that are opposed: this order (half at 3.19 Å, half at 3.59 Å, all at 4.80 Å and half at 4.91 Å), −83; half at 3.19 Å, half at 3.59 Å, half at 4.80 Å and 5/8 at 4.91 Å, −79; none at 3.19 Å, none at 3.59 Å, none at 4.80 Å and all at 4.91 Å, −73; half at 3.19 Å, half at 3.59 Å, none at 4.80 Å and 3/4 at 4.91 Å, −67; all at 3.19 Å, none at 3.59 Å, all at 4.80 Å and half at 4.91 Å, −52; parallel, 0. With each relaxed and with the full k-points, this state lies 111 meV per V below parallel spins. The list leaves out further states, from −58 up.", "By our own fit to the orders' energies, the couplings compete. So a non-collinear order, which this search leaves out, may be lower.", "Band gap (rev-vdW-DF2): none, so it is a metal. The density of states at the Fermi level, averaged over about 0.1 eV, is 0.82 per eV per atom."], "on_the_method": {"caveats": ["By our own fit to the orders' energies, the couplings compete. So a non-collinear order, which this search leaves out, may be lower."]}}, "run_times": {"this_calculation": ["VASP, rev-vdW-DF2 single point, 18 runs: from 37 s (6 atoms, 72 k-points, spin-polarised, light settings) to 12 min (12 atoms, 128 k-points, spin-polarised, light settings) on 16 vCPUs, summing to 75 min.", "VASP, rev-vdW-DF2 single point (24 atoms, 84 k-points, spin-polarised, light settings): 17 min on 32 vCPUs (Intel Xeon).", "The learned potential PET-OMat, finite-difference Hessian to precondition DFT's relaxation, 7 runs: from 7 s (6 atoms) to 9 s (12 atoms) on 4 vCPUs, summing to 56 s.", "VASP, rev-vdW-DF2 relaxation, 7 runs (spin-polarised): from 3.0 min (6 atoms, 200 k-points, 3 steps) to 80 min (12 atoms, 96 k-points, 10 steps) on 16 vCPUs, summing to 3.3 h.", "VASP, rev-vdW-DF2 single point with band energies (6 atoms, 512 k-points, bands at 654 k-points, spin-polarised): 11 min on 16 vCPUs (AMD EPYC).", "Together these used 85 vCPU-hours."]}}